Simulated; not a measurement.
{"property": "adsorption energy", "adsorbate": "ZrCl4", "adsorbate_name": "zirconium tetrachloride", "adsorbate_formula": "Cl4Zr", "surface": "bare Pt(111)", "series": ["Adsorption of compounds of Zr on bare Pt(111), changing the ligands", "Adsorption of the compounds MCl4 on bare Pt(111), changing the central atom M", "Adsorption of ZrCl4 on the close-packed faces of bare metals, changing the metal"], "definition": "The energy of the slab with one adsorbate, less those of the relaxed clean slab and the free adsorbate, so that a negative one means binding. It has no zero-point, thermal or spin–orbit term.", "method": "Plane-wave PAW DFT, with a dipole correction and Gaussian smearing of 0.2 eV, extrapolated to none. r²SCAN+rVV10 relaxed the slabs at a cutoff of 570 eV with a Γ-centred 3×3 mesh. rev-vdW-DF2 and vdW-DF2 each relaxed the lowest structure and its references again, with no search of its own (so a looser form may be lower in it) and with the slab scaled to its own lattice, at 510 eV (570 for vdW-DF2). The free adsorbate is in a box, at Γ with 0.01 eV of smearing. The DFT code's cutoffs are the middle of a smooth edge, and its single points have its search for lower electronic states. The slab's runs have no spin.", "slab": "The slab was cut from the bulk crystal, with 4 atomic layers. The lowest 2 are held at the bulk's places. Its cell has 64 Pt, and one adsorbate on one side, which is 0.94 per nm².", "search": "The learned potential PET-MAD with D3 and another learned potential proposed poses from 208 starts and 48 further moves. DFT took a few steps in 10 trials, and went on to relax 4. The search was for the whole molecule, and didn't look for its reactions, whose products may lie much lower. Starts were put in contact, so a barrier may lie between the gas and a structure here.", "known_errors": "Against 16 measured energies of NH₃ and small organic molecules on Cu, Ag, Au and Pt, r²SCAN+rVV10 failed our check. It missed them by 0.22 eV on average (31% of their mean), always binding too strongly, and changes between like cases by 0.22 eV (42%). The other methods' errors in the energies were 11% in rev-vdW-DF2, 34% in vdW-DF2 and 55% in RPBE (4 cases). None of those adsorbates had Cl or Zr. Against the RPA on its own structures, on Cu, Ru, Mo and TiN, r²SCAN+rVV10 bound molecules more strongly by 0.42 eV on average (44%, in 38 cases), and atoms and radicals by 0.45 eV (12%, in 17). rev-vdW-DF2 did so by 21% and 13%. In 70 random cases, two searches that were at least as thorough as this one differed by over 0.05 eV in five (by up to 1.2 eV, or about 50%), and in a sixth only one of them found a minimum with the molecule whole. So a lower structure is missed in a few per cent or more. In 25 cases, 1.3 to 2 times the area moved the energy by 0.02 eV on average (1%), and 0.19 at most. On ten metallic faces two more held layers moved CO's and O's energies by 0.06 eV on average (2%), and by 0.13 at most.", "notes": ["The energies here count from the unsheared slab, with the crystal's own stacking."], "adsorption_energy_eV": {"r²SCAN+rVV10": -2.1, "rev-vdW-DF2": -1.66, "vdW-DF2": -0.9}, "agreement": "The 3 functionals agree on the sign. They span 1.20 eV, or 57% of r²SCAN+rVV10's value.", "log10_of_the_desorption_rate_per_s": {"about": "Only an estimate, which takes the binding energy for the barrier. Its prefactor of 1e16 per second is assumed, and could be off by two or three powers of ten. Each 0.1 eV of error in the energy is about another, and r²SCAN+rVV10 mostly binds too strongly, so the true rate is probably higher, and may lie outside the range. A reaction may come first.", "150 °C": {"r²SCAN+rVV10": -9, "range_over_the_functionals": [-9, 5]}, "300 °C": {"r²SCAN+rVV10": -2, "range_over_the_functionals": [-2, 8]}}, "in_r²SCAN+rVV10": {"geometry": {"about": "A bond here is a distance within 0.4 Å of the sum of two covalent radii, or 0.3 Å with H.", "binding": "Its Zr is bonded to 2 Pt of the surface; 3 of its Cl are each bonded to 1 Pt of the surface.", "bonds_to_the_surface": {"adsorbate Zr (which had bonds to 4 Cl) to surface Pt": {"ang": [2.51, 3.0], "bond_index_ICOBI": [0.87, 0.19]}, "adsorbate Cl (which had bonds to 1 Zr) to surface Pt": {"ang": [2.42, 2.42, 2.5], "bond_index_ICOBI": [0.28, 0.28, 0.22]}}, "height_of_its_lowest_Zr_over_the_outermost_Pt_ang": 2.36, "its_most_changed_bonds_free_and_adsorbed_ang": {"Zr–Cl": [[2.323, 2.543], [2.324, 2.54], [2.323, 2.489], [2.323, 2.35]]}, "largest_move_in_the_slab_but_for_H_ang": {"Pt": 0.16}, "shortest_distance_to_its_periodic_images_ang": 7.13}, "parts_of_the_energy_eV": {"straining_the_slab": 0.23, "straining_the_adsorbate": 2.41, "joining_the_two_in_those_shapes": -4.74}, "rVV10's_term_within_the_whole_eV": -0.79, "bader_charges_e": {"net_on_the_adsorbate's_atoms": 0.12, "at_its_closest_bonds_before_and_after": {"adsorbate Zr (which had bonds to 4 Cl)": [2.35, 2.23], "adsorbate Cl (which had bonds to 1 Zr)": [-0.59, -0.5], "surface Pt": [-0.05, -0.39]}}, "dipole_of_the_free_adsorbate_debye": 0.01, "work_function_clean_and_covered_eV": [5.82, 5.85], "d_band_centre_of_the_clean_site_from_the_fermi_level_eV": {"Pt": -2.36}, "vibrations": {"about": "Harmonic and unscaled. The slab is fixed but for atoms bonded to the adsorbate (unless 6.5 or more times as heavy as their partner), so some modes are partly the slab's. The zero-point change is with all of it fixed. The adsorbed list has only modes with over 12% of their kinetic energy on the adsorbate. Modes against the surface are rough, and those under 100 cm⁻¹ aren't listed.", "free_per_cm": [425, 423, 422, 373, 105, 104, 104], "adsorbed_per_cm": [386, 296, 276, 249, 227, 195, 192, 147, 143, 111, 110, 102], "change_of_zero_point_energy_on_adsorption_eV": 0.02}, "other_relaxed_structures": [{"binding": "Its Zr is bonded to 3 Pt of the surface; 3 of its Cl are each bonded to 1 Pt of the surface.", "closest_bonds": ["adsorbate Zr (which had bonds to 4 Cl) to surface Pt, 2.81 Å", "adsorbate Zr (which had bonds to 4 Cl) to surface Pt, 2.81 Å"], "energy_from_the_same_zero_eV": -1.99}], "structure": {"about": "In Å, from the slab's nearest atom, with z along the outward normal.", "cell_ang": [[11.102, 0.0, 0.0], [-5.551, 9.615, 0.0], [0.0, 0.0, 28.0]], "adsorbate": ["Zr -2.37 -0.82 2.27", "Cl -1.12 -2.96 2.44", "Cl -3.19 0.62 3.94", "Cl -0.06 0.24 2.41", "Cl -4.43 -2.29 2.41"], "nearest_atoms_of_the_slab": ["Pt 0.00 0.00 0.00", "Pt -4.23 -2.45 0.00", "Pt -1.37 -2.50 0.00", "Pt -2.84 0.05 -0.04", "Pt 0.00 -4.88 -0.13", "Pt -1.43 2.42 -0.12", "Pt -6.99 -2.43 -0.12", "Pt -5.60 0.01 -0.12", "Pt 1.37 2.40 -0.12", "Pt -2.80 -4.88 -0.13", "Pt 1.40 -2.45 -0.12", "Pt -5.60 -4.85 -0.11", "Pt 2.77 -0.02 -0.11"]}}, "as_the_other_functionals_relaxed_it": {"rev-vdW-DF2": {"lattice_longer_by_percent": 0.7, "bond_from_its_Zr_to_Pt_ang": 2.54}, "vdW-DF2": {"lattice_longer_by_percent": 4.9, "binding": "Its Zr is bonded to 2 Pt of the surface; 2 of its Cl are each bonded to 1 Pt of the surface.", "bond_from_its_Zr_to_Pt_ang": 2.77}}, "orbital_levels_from_the_vacuum_eV": {"about": "An empty level within 1.2 eV of the vacuum is left out.", "r²SCAN+rVV10": {"free_adsorbate": {"highest_filled": -8.67, "lowest_empty": -3.37}}}, "runs_below": "They are those on the slab with its adsorbate, and any that ran out of memory. The references' had like inputs, and are left out with their warnings. The first steps were stopped after six on purpose, which the DFT code can call a failure.", "run_times": ["relaxations with a learned potential, and not DFT (69 atoms): 22 s on one shared H100.", "search for poses with the learned potential PET-MAD-S 1.6.0 and D3 (69 atoms): 541 s on 16 vCPUs (Intel Xeon).", "r²SCAN+rVV10 first steps from several poses in the DFT code, 3 runs (69 atoms): 1,354 to 2,043 s each on 8 vCPUs (AMD EPYC, Intel Xeon).", "r²SCAN+rVV10 relaxation, 2 runs (69 atoms): 787 to 953 s each on 8 vCPUs (AMD EPYC).", "r²SCAN+rVV10 forces at displaced structures, for vibrations, in the DFT code (69 atoms): 12,379 s on 8 vCPUs (AMD EPYC).", "run in the DFT code that needed more memory: 526 s on 8 vCPUs (AMD EPYC).", "r²SCAN+rVV10 single point (69 atoms): 454 s on 16 vCPUs (AMD EPYC).", "r²SCAN+rVV10 single point, 2 runs (69 atoms): 437 to 508 s each on 8 vCPUs (AMD EPYC).", "rev-vdW-DF2 relaxation (69 atoms): 283 s on 8 vCPUs (AMD EPYC).", "rev-vdW-DF2 single point (69 atoms): 115 s on 8 vCPUs (AMD EPYC).", "vdW-DF2 relaxation (69 atoms): 484 s on 8 vCPUs (AMD EPYC).", "vdW-DF2 single point (69 atoms): 99 s on 16 vCPUs (Intel Xeon)."]}